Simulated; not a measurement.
{"formula": "NaH2PO2", "space_group": "C2/m", "property": "refractive index and optical absorption", "method": {"name": "r²SCAN+rVV10 by independent particles, moved to HSE06's gap, without excitons, local fields, phonons or spin–orbit coupling", "program": "dft", "known_error": "In our tests on 54 crystals with direct gaps over 1.2 eV, it missed the refractive index measured below the gap by 3% on average, while Abbe numbers were about a quarter too high, and absorption near the edge was often only half the measured."}, "notes": ["Local fields would lower the index and the absorption most for light polarised perpendicular to its layers. In our tests on four layered semiconductors, that index less the one within the layers was 0.2 to 0.6 too high, so a large birefringence may be half the real one, and a small one many times too small or of the wrong sign.", "The onsets share the error of HSE06's gap. In our tests on 19 crystals other than halides to which it gave over 6 eV, HSE06 missed the measured gap, mostly an edge of absorption, by 0.65 eV on average, and was usually too narrow.", "Coordinates of k are in the reciprocal axes of the conventional cell.", "The remaining notes are on the crystal's structure and ground state.", "The gap in r²SCAN+rVV10 is typically 20 to 30% too narrow, by our tests."], "caution": "The crystal's structure or ground state is in some doubt; see the notes after the results.", "values": {"refractive_index_at_long_wavelengths": 1.48, "electronic_permittivity": 2.18, "refractive_index_at_589_nm": 1.49, "refractive_index_at_589_nm_by_polarisation": {"along b": 1.46, "nearly perpendicular to the ab plane": 1.49, "at 3° from a": 1.51}, "birefringence_at_long_wavelengths": 0.053, "birefringence_at_589_nm": 0.054, "abbe_number": 55, "onset_of_direct_absorption_at_1_per_μm_eV": 6.95, "onset_above_band_gap_eV": 0.25, "onset_of_direct_absorption_at_10_per_μm_eV": 7.48, "direct_absorption_at_589_nm_per_μm": 0, "efficiency_of_an_ideal_solar_cell_0.5_μm_thick_by_direct_absorption_percent": 0.0}, "structure": {"cell": {"a": 10.96, "b": 6.567, "c": 5.136, "beta": 114.01}, "sites": [["Na", "4g", 0, 0.2517, 0], ["H", "8j", 0.1553, 0.1689, 0.5261], ["P", "4i", 0.194, 0, 0.7141], ["O", "4i", 0.1107, 0, 0.8859], ["O", "4i", 0.3438, 0, 0.8653]], "relaxed_in": "r²SCAN+rVV10", "starting_structure": "a calculated one from the Alexandria database"}, "ground_state": {"method": "r²SCAN+rVV10", "program": "dft", "energy_above_hull_meV_per_atom": 79, "magnetic_order": "none"}, "notes_on_the_results": {"notes": ["Every transition is moved up by 1.11 eV, which makes the least direct gap 6.82 eV, as in HSE06. The band gap in HSE06 is 6.71 eV, and without phonons nothing is absorbed between the two.", "The transition across r²SCAN+rVV10's least direct gap, at a point near k = (0.64, 0, 0.03), is weak: its Kane energy 2|p|²/m is 0.02 eV, as a mean over polarisations. The first transition at that point whose mean Kane energy is 1 eV or more lies 2.51 eV higher.", "Some polarisation reaches 1 per μm at 6.91 eV, and at 7.24 eV all of them do, a spread of 0.33 eV. The first polarisation lies along b and the last at 9° from a, 90° apart.", "Up to 14 eV, the mean ε₂, smoothed by 0.1 eV, has peaks of 1.8 at 8.6 eV, 2.1 at 10.7 eV and 2.4 at 12.1 eV.", "The remaining notes are on the crystal's structure and ground state.", "The crystal's relaxation moved far from the starting structure."]}, "run_times": {"this_property": ["HSE06 single point with band energies (12 atoms, 36 k-points, bands at 6 k-points): 7 s on 16 vCPUs (Intel Xeon).", "r²SCAN+rVV10 single point with independent-particle optics (12 atoms, 126 k-points, 68 bands, k·p interpolation between the k-points): 52 s on 4 vCPUs (Intel Xeon).", "r²SCAN+rVV10 single point with independent-particle optics (12 atoms, 126 k-points, 1 k-point for the optics, 26 empty bands): 34 s on 4 vCPUs (Intel Xeon).", "Together these used 7.6 vCPU-minutes."]}}